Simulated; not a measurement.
{"formula": "C16H16BeN2O3", "space_group": "P-1", "property": "spin–orbit splittings at the band edges", "method": {"name": "r²SCAN with spin–orbit coupling", "program": "dft", "known_error": "In our tests on 11 semiconductors with no atom heavier than tellurium, r²SCAN's split-off energies were typically 5% under the measured ones (in Carrier and Wei, arXiv:cond-mat/0403409), while its gaps are usually too narrow, and its spin splittings have had only one test against measurement (Sakano et al., arXiv:1205.3005)."}, "notes": ["The bands, and so the gap, were made self-consistent with spin–orbit coupling, with no atom moved.", "The crystal has an inversion, which with time reversal keeps every level twofold, so no band's spins are split.", "Coordinates of k are in the reciprocal axes of the conventional cell.", "The remaining notes are on the crystal's structure and ground state.", "In a crystal of molecules, the gap in r²SCAN+rVV10 was typically 35 to 45% narrower than by G₀W₀ in our tests."], "values": {"r²SCAN_gap_without_the_coupling_eV": 2.48, "r²SCAN_gap_with_the_coupling_eV": 2.48, "valence_top_at": "zone-boundary point k = (0, 0.5, −0.5)", "conduction_bottom_at": "zone-boundary point k = (0, 0.5, 0)", "valence_spin_splitting_meV": 0, "valence_spin_splitting_coefficient_α_eV_Å": 0, "conduction_spin_splitting_meV": 0, "conduction_spin_splitting_coefficient_α_eV_Å": 0}, "structure": {"cell": {"a": 8.492, "b": 8.662, "c": 10.013, "alpha": 107.33, "beta": 92.21, "gamma": 96.75}, "sites": [["N", "2i", 0.0182, 0.2656, 0.4876], ["N", "2i", 0.2104, 0.0127, 0.4808], ["H", "2i", -0.0013, 0.6422, 0.2967], ["H", "2i", 0.011, 0.9326, 0.3419], ["H", "2i", 0.0719, 0.6764, 0.0683], ["H", "2i", 0.1643, 0.6601, 0.6095], ["H", "2i", 0.1854, 0.6564, 0.8389], ["H", "2i", 0.1777, 0.6593, 0.3983], ["H", "2i", 0.1866, 0.8665, 0.2728], ["H", "2i", 0.2018, 0.25, 0.8971], ["H", "2i", 0.3169, 0.8503, 0.5593], ["H", "2i", 0.3289, 0.5873, 0.0167], ["H", "2i", 0.3619, 0.2051, 0.0887], ["H", "2i", 0.3508, 0.8842, 0.0375], ["H", "2i", 0.3919, 0.525, 0.6106], ["H", "2i", 0.4763, 0.9163, 0.7656], ["H", "2i", 0.4811, 0.4934, 0.1837], ["H", "2i", 0.4753, 0.3281, 0.3742], ["Be", "2i", 0.2072, 0.2105, 0.4814], ["C", "2i", -0.0031, 0.3012, 0.0156], ["C", "2i", 0.0235, 0.2863, 0.2529], ["C", "2i", 0.0468, 0.7, 0.6174], ["C", "2i", 0.0658, 0.6867, 0.8573], ["C", "2i", 0.0731, 0.7196, 0.3896], ["C", "2i", 0.1186, 0.8846, 0.3656], ["C", "2i", 0.1513, 0.2609, 0.9969], ["C", "2i", 0.1813, 0.2483, 0.2349], ["C", "2i", 0.2423, 0.2353, 0.1039], ["C", "2i", 0.3043, 0.9768, 0.5685], ["C", "2i", 0.3994, 0.0978, 0.6816], ["C", "2i", 0.4054, 0.6767, 0.1004], ["C", "2i", 0.4071, 0.2673, 0.6968], ["C", "2i", 0.4176, 0.8429, 0.1117], ["C", "2i", 0.4864, 0.0461, 0.779], ["C", "2i", 0.4904, 0.6223, 0.194], ["O", "2i", 0.2684, 0.2282, 0.3375], ["O", "2i", 0.3213, 0.3212, 0.6129], ["O", "2i", 0.4099, 0.6406, 0.6173]], "relaxed_in": "r²SCAN+rVV10", "starting_structure": "a measured one from the Crystallography Open Database"}, "ground_state": {"method": "r²SCAN+rVV10", "program": "dft", "energy_above_hull_meV_per_atom": 178, "magnetic_order": "none"}, "notes_on_the_results": {"notes": ["Without the coupling, neither edge is a threefold level that lies clear of the other bands, so no split-off energy is given."]}, "run_times": {"this_property": ["r²SCAN single point, 2 runs (76 atoms): 13 s (18 k-points) and 40 s (72 k-points) on 16 vCPUs (Intel Xeon).", "r²SCAN single point with band energies, 2 runs (76 atoms, 18 k-points): 27 s (bands at 53 k-points) and 48 s (bands at 69 k-points) on 16 vCPUs (Intel Xeon).", "r²SCAN+SOC single point with band energies (76 atoms, 18 k-points, with a search for the band edges over many further k-points): 49 s on 16 vCPUs (Intel Xeon).", "Together these used 47 vCPU-minutes."]}}